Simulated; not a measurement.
{"material": "amorphous Ge₄₇Te₅₃", "family": "selector and phase-change alloys", "design": {"base": "Ge", "second": "Te", "second_percent": 53, "third": null, "third_percent": 0, "fourth": null, "fourth_percent": 0}, "nominal_atomic_percent": {"Ge": 47.0, "Te": 53.0}, "method": "A learned potential (a NEP) cooled 6 melts of about 100 atoms (starting temperature 1200 K) at 0.7 to 2.1 K/ps, under 0.3 GPa, and another, PET-MAD, annealed them. r²SCAN+rVV10 then relaxed each glass's atoms and volume at 0 K. The melts were cooled under a load, which was chosen to bring six trial glasses near their measured densities. So fast a quench leaves more disorder than a real glass has, and the composition may really crystallise or unmix. The cells were relaxed in r²SCAN+rVV10 at one k-point, without spin, first by VASP and then more tightly by our DFT code, which moved a cell's atoms by up to 0.73 Å. The density, the neighbours, the spectrum and HSE06's levels are our DFT code's, of the cells as it left them. The moduli, the formation energy and any dielectric constant are VASP's, of the cells as VASP had left them. A cell counts as relaxed if no force is over 0.15 eV/Å. A learned potential proposes how the ions follow a strain or a field, and directions in which it slides are pinned. That can leave one cell's modulus a fifth too high. The moduli are Voigt's averages, an upper bound. Neighbours are counted within 0.4 Å of the sum of their covalent radii but not across four-membered rings, and their means are over the atoms. The mean bond length averages each kind of bond's median. The formation energy is from the elements' crystals and molecules, whose runs had their own cutoff and k-meshes, with no correction. The electrons' responses are plain r²SCAN's. The spectrum is our DFT code's, of independent electrons on a 2×2×2 mesh, with the empty bands raised by HSE06's shift. Tauc's line is fitted where α is 100,000 to 400,000 per cm. The index is at 1550 nm, from that spectrum alone. The index leaves out the defects' absorption, below the Tauc gap or under 0.25 eV in r²SCAN. A nearly gapless cell's index can be a fifth from the others'. The gap between a cell's HSE06 levels is left out where its gap at Γ in r²SCAN+rVV10 is under 0.25 eV, as such a cell may have a lower state with spin. In plain r²SCAN the mean gap of the cells whose HSE06 gaps are given is 0.34 eV at Γ, but 0.16 eV on the spectrum's mesh, so a gap at Γ can overstate a cell's band gap.", "check_against_measurements": {"summary": "Against measurements on chalcogenide films and glasses, this method's mean error, and its root-mean-square error in a change, were: density 3% low and 4% (32 cases, and 1 with no value); Young's modulus 14% low and 20% (32 cases); index 7% high and 11% (18 cases); dielectric constant κ 4% high and 24% (8 cases, and 2 with no value); Tauc gap 22% low and 29% (27 cases). Over amorphous materials of all sorts, they were 1% high and 2% for 50 bond lengths, and 1% high and 13% for 53 coordination numbers. Between like materials the Tauc gap did no better than predicting no change. There were too few cases to judge dielectric constant κ. No formation energy or thermal conductivity was compared. The check didn't have our DFT code's relaxation, spectra and levels, so the errors with those are untested.", "properties": {"density": {"bar": "met", "least_change_taken_as_resolved": "10%"}, "Young's modulus": {"bar": "missed, with an error in a change of 20%, against a bar of 13% and 44% for predicting no change", "least_change_taken_as_resolved": "22%"}, "refractive index": {"bar": "missed, with an error in a change of 11%, against a bar of 3.5% and 22% for predicting no change", "least_change_taken_as_resolved": "13%"}, "mean bond length": {"bar": "missed, with an error in a change of 2.7% among films, against a bar of 2% and 22% for predicting no change", "least_change_taken_as_resolved": "4%"}, "mean coordination number": {"bar": "missed, with an error in a change of 13% (15% among films), against a bar of 10% and 69% for predicting no change", "least_change_taken_as_resolved": "17%"}}, "failed": {"Tauc gap, between like materials": "an error in a change of 29%, against a bar of 9% and 24% for predicting no change"}}, "density_g_per_cm3": {"mean": 5.524, "standard_error": 0.027, "cells": 6}, "youngs_modulus_gpa": null, "refractive_index": {"mean": 4.633, "standard_error": 0.042, "cells": 6}, "tauc_gap_ev": {"mean": 0.389, "standard_error": 0.044, "cells": 6}, "mean_coordination": {"mean": 2.953, "standard_error": 0.027, "cells": 6}, "mean_bond_length_angstrom": {"mean": 2.707, "standard_error": 0.006, "cells": 6}, "formation_energy_ev_per_atom": {"mean": 0.062, "standard_error": 0.001, "cells": 6}, "reuss_lower_bound_on_youngs_modulus_gpa": null, "neighbours": {"Ge": {"Ge": {"number": 0.667, "median_distance_angstrom": 2.557}, "Te": {"number": 2.798, "median_distance_angstrom": 2.724}}, "Te": {"Ge": {"number": 2.481, "median_distance_angstrom": 2.724}}}, "spectrum": {"note": "Near and below the gap it includes the defect states that so fast a quench leaves. There one cell's transition can dominate, and so coarse a mesh can exaggerate it. Points that those lowest transitions dominate are left out.", "photon_energy_ev": [0.9, 1.4, 1.9, 2.4, 2.9, 3.4], "epsilon_2": [9.265, 11.901, 14.383, 16.387, 17.794, 17.425]}, "each_cells_hse06_gap_between_levels_at_gamma_ev": [0.468, 0.573, 0.617, null, 0.489, null], "hse06_shift_of_the_spectrum_ev": 0.246, "each_cells_refractive_index": [4.538, 4.542, 4.583, 4.686, 4.694, 4.803], "notes_on_the_results": {"why_null": "Values of youngs_modulus_gpa and reuss_lower_bound_on_youngs_modulus_gpa that aren't known to be sound are left out.", "remarks": ["3 of the 6 melts showed Bragg peaks at first, and ended amorphous only when cooled again, faster.", "Cell 1 gave no response to a field. As VASP had left it, its gap in r²SCAN is under 0.25 eV, which is too narrow for a finite field.", "Cell 2 gave no response to a field. As VASP had left it, its gap in r²SCAN is under 0.25 eV on the spectrum's finer mesh, which is too narrow for a finite field, and its response is left out.", "Cell 3 gave no response to a field. As VASP had left it, its gap in r²SCAN is under 0.25 eV, which is too narrow for a finite field.", "Cell 3 gave no elastic constants. The learned potential, which proposes the ions' moves, kept sliding into other minima.", "Cell 4 gave no response to a field. As VASP had left it, its gap in r²SCAN is under 0.25 eV, which is too narrow for a finite field.", "HSE06's highest filled and lowest empty levels at Γ may be a defect's.", "HSE06's shift is how much further apart it puts the six levels on each side of the gap, on average, than r²SCAN does.", "Tauc's line is fitted to the cells' mean r²SCAN spectrum of independent electrons, raised by HSE06's shift, where α is 100,000 to 400,000 cm⁻¹.", "The cells that have a spectrum have a mean density of 5.524 g/cm³.", "These cells' mean spectrum absorbs at the index's wavelength (α is about 80,000 cm⁻¹), so that figure is the real part."]}, "run_times": ["melt and quench on a learned NEP in LAMMPS, and an anneal on PET-MAD-S 1.6, 6 runs (100 atoms): 1,084 to 1,390 s each on 4 vCPUs (AMD EPYC, Intel Xeon).", "r²SCAN+rVV10 relaxation in our DFT code, 6 runs (100 atoms): 55 to 312 s each on 8 vCPUs (AMD EPYC, Intel Xeon).", "r²SCAN optical spectrum and HSE06 levels in our DFT code, 6 runs (100 atoms): 154 to 486 s each on 16 vCPUs (Intel Xeon)."]}